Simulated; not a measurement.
{"material": "5 layers of BN, stacked as Ab Ca Ab Ca Ac", "series": ["5 layers of BN: the stacking changes"], "method": "Plane-wave PAW DFT in VASP, with static nuclei and a dipole correction, for a free-standing stack. It's relaxed in r²SCAN+rVV10 at 550 eV and 15×15 k-points, and again in each of rev-vdW-DF2, optB86b-vdW and LDA, on that method's own lattice. The lattice is the lone layer's. HSE06-D3(BJ) gives single points on the r²SCAN+rVV10 structures, at 450 eV and 12×12 k-points. Levels are generalised Kohn–Sham ones, on the mesh and the lines of symmetry, or for HSE06 on its mesh and at the main method's edges and valleys. Spin–orbit coupling is left out unless it's named, and starts with spin were tried in r²SCAN+rVV10. Each layer's type of structure is assumed, and it may never have been made in that form. The stacking is chosen, and keeps its threefold symmetry. It needn't be the lowest. The FFT grids are set by hand, so that compared runs share them, and VASP warns wherever one is under its accurate size.", "definitions": "A stacking's letters are its planes' sites from the bottom, with capitals for the anions and a space between layers. Two layers are parallel if the sites run the same way from the first plane of each to its second. The binding energy is against the layers alone on the same lattice, per area of one interface, and a spacing is between the facing planes of atoms. The potential's step is the electrostatic potential in the vacuum above less that below, and so is positive where the dipole points up. An electron's vacuum level is that much higher below than above. The polarisation is the dipole per area, which is ε₀ times the step. The moved electrons are those that cross the middle of a gap as the layers are put together.", "known_errors": ["Against measurements, r²SCAN+rVV10's mean absolute error, as a share of their mean, is 16% for the steps of BN's and four dichalcogenides' parallel stacks of 2 to 6 layers (chiefly Wang et al., arXiv:2108.07659, and Cao et al., arXiv:2407.20303; 14 values, mostly too low; 18% in changes between like cases, with 13 of 16 the right way; mark met); 0.3% for hexagonal layers' lattice constants, against their bulk crystals' (11 values, mostly too high; 2.2% in changes between like cases, with 53 of 53 the right way; mark met); 1.6% for the distances between layers' middles, against their bulk crystals' (13 values, mostly too high; 3.4% in changes between like cases, with 67 of 67 the right way; mark met). The marks are our own, and were set beforehand.", "r²SCAN+rVV10's steps are 10% off measured ones in bilayers and 20% in thicker stacks, for BN and dichalcogenides. It puts MoS₂'s above those of WS₂, MoSe₂ and WSe₂, where the one study of all four puts it lowest.", "The LDA has no long-range dispersion. Its binding energies in an early sample of bilayers differ from r²SCAN+rVV10's by 34% (144 cases, mostly below, and 50% at worst).", "Band edges and gaps weren't checked against measurements. These methods' gaps, HSE06's included, are usually under a free layer's quasiparticle gap."], "layers": [{"layer": "BN", "structure": "a flat honeycomb", "r²SCAN+rVV10": {"own_lattice_constant_A": 2.498, "strain_percent": 0.0, "size_of_its_own_step_V": 0.0}}], "each_layer_against_the_one_below": ["parallel", "parallel", "parallel", "antiparallel"], "lattice_constant_A": {"r²SCAN+rVV10": 2.498, "rev-vdW-DF2": 2.509, "optB86b-vdW": 2.51, "LDA": 2.489}, "binding_energy_meV_per_A2": {"r²SCAN+rVV10": 21.5, "LDA": 10.24}, "spacings_from_the_bottom_A": {"r²SCAN+rVV10": [3.275, 3.261, 3.261, 3.285], "rev-vdW-DF2": [3.269, 3.258, 3.258, 3.285], "optB86b-vdW": [3.255, 3.247, 3.246, 3.272], "LDA": [3.224, 3.228, 3.228, 3.248]}, "potential's_step_mV": {"r²SCAN+rVV10": -120.5, "rev-vdW-DF2": -138.2, "optB86b-vdW": -143.3, "LDA": -151.4, "HSE06-D3(BJ)": -114.2}, "methods_agree_on_its_sign": "yes", "polarisation_pC_per_m": {"r²SCAN+rVV10": -1.067, "rev-vdW-DF2": -1.224, "optB86b-vdW": -1.269, "LDA": -1.341, "HSE06-D3(BJ)": -1.011}, "rise_of_the_mean_potential_at_the_atoms_from_each_layer_to_the_next_mV": {"r²SCAN+rVV10": [-90.3, 118.2, -118.9, -27.0], "rev-vdW-DF2": [-103.0, 131.9, -133.9, -30.8], "rev-vdW-DF2 with spin–orbit coupling": [-103.0, 131.9, -133.9, -30.8], "optB86b-vdW": [-112.4, 135.4, -137.6, -26.0], "LDA": [-126.5, 136.7, -139.5, -19.6], "HSE06": [-87.8, 111.1, -112.2, -23.4]}, "electrons_moved_up_across_each_gap_1e12_per_cm2": {"r²SCAN+rVV10": [2.99, -3.28, 3.25, 0.14]}, "gap_eV": {"r²SCAN+rVV10": 4.911, "rev-vdW-DF2": 4.287, "rev-vdW-DF2 with spin–orbit coupling": 4.287, "optB86b-vdW": 4.302, "LDA": 4.172, "HSE06": 5.65}, "valence_and_conduction_edges_against_the_vacuum_above_eV": {"r²SCAN+rVV10": [-6.095, -1.183], "rev-vdW-DF2": [-6.04, -1.753], "rev-vdW-DF2 with spin–orbit coupling": [-6.04, -1.753], "optB86b-vdW": [-6.009, -1.707], "LDA": [-6.134, -1.962], "HSE06": [-6.626, -0.976]}, "their_places": {"r²SCAN+rVV10": ["0.95 of the way from Γ to K, with 0%, 0%, 1%, 38% and 62% on the layers from the bottom", "M, with 6%, 17%, 48%, 23% and 6% on the layers from the bottom"], "rev-vdW-DF2 with spin–orbit coupling": ["0.95 of the way from Γ to K, with 0%, 0%, 0%, 36% and 63% on the layers from the bottom", "M, with 5%, 16%, 48%, 24% and 7% on the layers from the bottom"], "HSE06": ["0.95 of the way from Γ to K, with 0%, 0%, 1%, 38% and 61% on the layers from the bottom", "M, with 6%, 17%, 45%, 25% and 8% on the layers from the bottom"]}, "r²SCAN+rVV10_structure": {"cell_A": [[2.1632, -1.2489, 0.0], [2.1632, 1.2489, 0.0], [0.0, 0.0, 27.0]], "fractional_positions": {"N": "0.0000 0.0000 0.2578; 0.6667 0.6667 0.3791; 0.0000 0.0000 0.4999; 0.6667 0.6667 0.6207; 0.0000 0.0000 0.7424", "B": "0.3333 0.3333 0.2579; 0.0000 0.0000 0.3791; 0.3333 0.3333 0.4999; 0.0000 0.0000 0.6207; 0.6667 0.6667 0.7423"}}, "run_times": ["r²SCAN+rVV10 relaxation in VASP, 3 runs (2 atoms): 38 to 86 s each on 8 vCPUs (AMD EPYC).", "r²SCAN+rVV10 relaxation in VASP (10 atoms): 516 s on 16 vCPUs (AMD EPYC).", "r²SCAN+rVV10 single point and bands in VASP (10 atoms): 168 s on 32 vCPUs (AMD EPYC).", "rev-vdW-DF2 relaxation in VASP, 3 runs (2 to 10 atoms): 40 to 462 s each on 8 vCPUs (AMD EPYC, Intel Xeon).", "rev-vdW-DF2 single point and bands in VASP (10 atoms): 85 s on 16 vCPUs (AMD EPYC).", "rev-vdW-DF2 single point and bands with spin–orbit coupling in VASP (10 atoms): 451 s on 32 vCPUs (AMD EPYC).", "optB86b-vdW relaxation in VASP, 3 runs (2 to 10 atoms): 53 to 318 s each on 8 vCPUs (AMD EPYC).", "optB86b-vdW single point and bands in VASP (10 atoms): 141 s on 16 vCPUs (AMD EPYC).", "LDA relaxation in VASP, 3 runs (2 to 10 atoms): 17 to 646 s each on 8 vCPUs (AMD EPYC).", "LDA single point and bands in VASP (10 atoms): 71 s on 16 vCPUs (AMD EPYC).", "r²SCAN+rVV10 single points with spin in VASP (10 atoms): 304 s on 16 vCPUs (AMD EPYC).", "r²SCAN+rVV10 single points of the layers, together and alone, in VASP (10 atoms): 306 s on 16 vCPUs (AMD EPYC).", "HSE06-D3(BJ) single point in VASP (10 atoms): 624 s on 32 vCPUs (AMD EPYC)."]}